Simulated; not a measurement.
{"formula": "Li15Si4", "space_group": "I-43d", "property": "plasma frequency and Fermi velocity", "method": {"name": "r²SCAN", "program": "The DFT code and BoltzTraP2 26.3.1", "known_error": "In our tests on 28 metals, its plasma frequencies missed the measured ones by 13% in the median and were mostly too high, most of all in the magnets Fe and FeSn, at 1.7 and 2.6 times the measured."}, "notes": ["BoltzTraP2 interpolated the bands from 104 irreducible k-points. The sums over the Fermi surface are at 300 K, without spin–orbit coupling. The plasma frequency is Drude's, unscreened. All electrons are taken to have one mean free path λ, which isn't calculated. Correlations that make electrons heavier are left out."], "structure": {"cell": {"a": 10.622}, "sites": [["Li", "12a", 0.375, 0, 0.25], ["Li", "48e", 0.0367, 0.3761, 0.1529], ["Si", "16c", 0.2082, 0.2082, 0.2082]], "relaxed_in": "r²SCAN", "starting_structure": "a measured one from the Crystallography Open Database"}, "values": {"plasma_frequency_eV": 1.7, "rms_fermi_velocity_1e5_m_per_s": 2.21, "resistivity_times_mean_free_path_1e-16_ohm_m2": 42.9}, "ground_state": {"method": "r²SCAN", "program": "dft", "energy_above_hull_meV_per_atom": 1, "magnetic_order": "none"}, "notes_on_the_results": {"notes": ["On their own k-mesh, these sums have 0.36 states per eV and atom at the Fermi level."]}, "run_times": {"this_property": ["r²SCAN single point with band energies, 7 runs (38 atoms, 5×5×5 k-mesh): from 12 s (bands at 10 k-points) to 82 s (bands at 320 k-points) on 16 vCPUs (AMD EPYC), summing to 5.2 min.", "BoltzTraP2, band interpolation and Boltzmann transport, 4 runs (38 atoms, 6 bands): from 2 s (20 irreducible k-points) to 3 s (104 irreducible k-points) on 4 vCPUs (AMD EPYC), summing to 11 s.", "Together these used 84 vCPU-minutes."]}}